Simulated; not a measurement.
{"formula": "Ti3Sb2(PO4)6", "space_group": "R3", "property": "orbital make-up of the electronic states", "method": {"name": "r²SCAN, with Löwdin's projections of the states", "program": "our DFT code", "known_error": "In our tests on 61 crystals, our DFT code and VASP agreed within 0.05 eV on a centre and 1 point on a share nine times in ten, but another choice of orbitals often changes a share by 10 to 60% of itself, and typically moves a centre by 0.1 eV, or by 0.3 for an early metal's d and 0.7 for a metal's p."}, "notes": ["Our DFT code projects the states on free atoms' orbitals, made orthogonal by Löwdin's method, and our own script averages over energy, so counts and shares are approximate.", "A shell's centre is the mean energy of the middle 80% of its filled states, over all its element's atoms, and its marks are the means around their 10% and 90% points. Its count includes its share of the bonds, so a formally empty shell has one too.", "What a shell has below the lowest energy that is counted, as in the 2s bands of N, O and F, is left out, so its count can be short.", "Energies are from the valence-band top, and states are counted down to −12 eV, or −17 for Sb 5s. A shell may have gaps between its marks, so its centre is a mean and needn't be a level. Weight in a distant band can pull a mark far out, and the centre too.", "The shares of the highest filled and the lowest empty state are means over any states that are degenerate with them. Those within 0.3 eV can differ, since a flatter band nearby can outweigh that state.", "The rest of the states lies in shells that aren't named, such as most elements' outer s, or in no orbital, as between the atoms. Most metals' empty p shells aren't projected on, so their neighbours' counts and shares take in part of that weight.", "These states are calculated without spin–orbit coupling, which would split Sb 5p.", "The remaining notes are on the crystal's structure and ground state.", "The gap in r²SCAN is typically 20 to 30% too narrow, by our tests."], "values": {"filled_shells": {"Ti 3d": {"electrons_per_atom": 1.9, "centre_eV": -4.26, "lower_mark_eV": -7.5, "upper_mark_eV": -1.5}, "Sb 5s": {"electrons_per_atom": 1.7, "centre_eV": -6.13, "lower_mark_eV": -10.6, "upper_mark_eV": -0.6}, "Sb 5p": {"electrons_per_atom": 1.4, "centre_eV": -4.3, "lower_mark_eV": -7.6, "upper_mark_eV": -1.2}, "P 3p": {"electrons_per_atom": 1.0, "centre_eV": -5.46, "lower_mark_eV": -7.2, "upper_mark_eV": -2.5}, "O 2p": {"electrons_per_atom": 5.0, "centre_eV": -3.3, "lower_mark_eV": -7.0, "upper_mark_eV": -0.8}}, "shares_within_0.3_eV_of_the_valence_band_top_percent": {"O 2p": 84, "Sb 5s": 10, "Sb 5p": 2, "Ti 3d": 1, "P 3p": 1, "the rest": 2}, "shares_within_0.3_eV_of_the_conduction_band_bottom_percent": {"Ti 3d": 79, "O 2p": 15, "P 3p": 2, "Sb 5p": 1, "the rest": 3}, "shares_of_the_highest_filled_state_percent": {"O 2p": 81, "Sb 5s": 12, "Sb 5p": 2, "P 3p": 1, "Ti 3d": 1, "the rest": 2}, "shares_of_the_lowest_empty_state_percent": {"Ti 3d": 81, "O 2p": 13, "P 3p": 2, "the rest": 4}}, "structure": {"cell": {"a": 8.398, "c": 22.856}, "sites": [["Ti", "3a", 0, 0, 0], ["Ti", "3a", 0, 0, 0.2062], ["Ti", "3a", 0, 0, 0.5249], ["Sb", "3a", 0, 0, 0.3751], ["Sb", "3a", 0, 0, 0.8193], ["P", "9b", -0.0024, 0.3554, 0.9469], ["P", "9b", 0.0156, 0.7242, 0.1049], ["O", "9b", 0.0008, 0.4543, 0.0015], ["O", "9b", 0.0162, 0.8365, 0.4447], ["O", "9b", 0.052, 0.833, 0.049], ["O", "9b", 0.0502, 0.8427, 0.158], ["O", "9b", 0.0718, 0.8494, 0.7713], ["O", "9b", 0.1546, 0.4748, 0.2312], ["O", "9b", 0.1817, 0.4565, 0.621], ["O", "9b", 0.1874, 0.4502, 0.9174]], "relaxed_in": "r²SCAN", "starting_structure": "a calculated one from the Alexandria database"}, "ground_state": {"method": "r²SCAN", "program": "our DFT code", "energy_above_hull_meV_per_atom": 70, "magnetic_order": "none"}, "run_times": {"this_property": ["Our DFT code, r²SCAN single point with density of states (35 atoms, 4×4×4 k-mesh, 8×8×8 k-mesh for the density of states): 95 s on 16 vCPUs (AMD EPYC)."]}}